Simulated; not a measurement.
{"formula": "Y5Ge3O", "space_group": "P6_3/mcm", "property": "electric field gradients and quadrupole couplings", "method": {"name": "r²SCAN", "program": "dft", "known_error": "In our tests on 74 crystals, 83 quadrupole couplings of various elements lay typically 10% from the measured ones, and within 25% four times in five, though small ones can be far off."}, "notes": ["The gradients are for atoms at rest. Vzz is the tensor's principal value of largest size. A coupling is the size of eQVzz/h, for the isotope's tabulated quadrupole moment Q (Stone, IAEA, INDC(NDS)-0833, 2021). A site's number counts its element's sites in the structure's order."], "caution": "Some of these results are doubtful; see the notes after them.", "structure": {"cell": {"a": 8.433, "c": 6.286}, "sites": [["Y", "4d", "1/3", "2/3", 0], ["Y", "6g", 0.2306, 0, 0.25], ["Ge", "6g", 0.6024, 0, 0.25], ["O", "2b", 0, 0, 0]], "relaxed_in": "r²SCAN", "starting_structure": "a guess, made by putting other elements into another crystal's structure, and relaxing or resizing it with learned potentials"}, "values": {"sites": {"Y1": {"Vzz_1e21_V_per_m2": 1.2, "asymmetry": 0.0}, "Y2": {"Vzz_1e21_V_per_m2": -5.42, "asymmetry": 0.54}, "Ge": {"Vzz_1e21_V_per_m2": 7.52, "asymmetry": 0.03, "isotope": "73Ge", "quadrupole_coupling_size_MHz": 35.6, "highest_NQR_line_MHz": 5.94}, "O": {"Vzz_1e21_V_per_m2": 0.96, "asymmetry": 0.0, "Vzz_axis": "along c", "isotope": "17O", "quadrupole_coupling_size_MHz": 0.592, "highest_NQR_line_MHz": 0.178}}}, "ground_state": {"method": "r²SCAN", "program": "dft", "energy_above_hull_meV_per_atom": 7, "magnetic_order": "none"}, "notes_on_the_results": {"notes": ["By Löwdin's projections, O's p orbital along the axis of Vzz holds 1.65 electrons, and the two across it 1.67 each on average. These counts move charge from anions to cations, so they compare only between sites with like neighbours, and to about 0.03 electron. In our tests an imbalance of under 0.2 electron followed the gradient poorly.", "At Y1, Y2 and Ge, a coarser mesh of k-points may change the gradient by up to a quarter, or by 0.04 × 10²¹ V/m² where it is small."]}, "run_times": {"this_property": ["r²SCAN single point with electric field gradients (18 atoms, 640 k-points): 17 s on 16 vCPUs (AMD EPYC).", "r²SCAN single point with electric field gradients (18 atoms, 288 k-points): 33 s on 4 vCPUs (AMD EPYC).", "r²SCAN single point (18 atoms, 288 k-points): 43 s on 4 vCPUs (AMD EPYC).", "Together these used 9.6 vCPU-minutes."]}}